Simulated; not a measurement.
{"reaction": "[TiCl(OH)₃(H₂O)₂] + H⁺ + e⁻ ⇌ [TiCl(OH)₂(H₂O)₃]", "what": "Reduction of Ti(IV) with 1 × chloride, at a net charge of 0, to Ti(III), with a proton for each electron", "ligand": {"name": "chloride", "as_a_neutral_molecule": "HCl", "SMILES_without_its_movable_protons,_and_with_its_donors_numbered": "[Cl-:1]"}, "about": "An equilibrium in water at 25 °C and infinite dilution, of the sort that decides what wet etches, cleans and polishes dissolve and keep in solution. A complex here has one central atom, and is given in its lowest form found, with whatever number of bound waters that has. Ions and ligands are crossed to fill series, so many of these species would really precipitate, polymerise or react further, or form too slowly to be seen, and none of that is considered.", "series": ["Reduction of M(IV) with 1 × chloride, at a net charge of 0, to M(III), with a proton for each electron", "Reduction of Ti(IV) with 1 × L, at a net charge of 0, to Ti(III), with a proton for each electron", "Reduction of Ti(IV) with n × chloride, at a net charge of 0, to Ti(III), with a proton for each electron", "Reduction of Ti(IV) with 1 × chloride, at a net charge of q, to Ti(III), with a proton for each electron"], "method": {"solvent": "There are two models of the water, both inside a continuum. The fuller one gives each solute 12 explicit outer waters, beyond any that are bound to its centre. The other has no outer waters. The continuum has no hydrogen bonds, and hydrates small or highly charged ions too weakly, so without outer waters a reaction that neutralises charge is often too favourable by many powers of ten.", "structures": "The learned potential OrbMol-v2, with a cheap continuum and corrections from DFT, searched the number of bound waters, the donors, the protons' places, the shape and the conformation. The lowest forms were then relaxed in B3LYP-D4 by PySCF, in C-PCM water with SMD's radii, with def2-SVP on H to F, def2-TZVP on heavier atoms (less the main groups' f functions), and diffuse functions on N, chalcogens and halogens. They were ranked by their free energy in ωB97M-V, the main method, less 8 kJ/mol for each bound water, which is our estimate of its gain from outer waters. The lowest was given outer waters, as were any close second and any likely form with one or two more bound waters, which may last only among outer ones. The lowest of those was then taken, by that method and the potential's vibrations, or by DFT's own where those were in doubt. It's used in every method. The model with no outer waters uses the form from which that cluster was begun, which needn't be its own lowest. Except under its clusters, a species is described below as it is with no outer waters.", "outer_waters": "The learned potential searched about 250 arrangements of the outer waters on that form, and B3LYP-D4 relaxed the whole of the likeliest cluster in which the solute keeps its protons and ligands. Its vibrations are from one-sided differences of DFT's forces, less the potential's estimate of their anharmonic error. A solute X has the chemical potential of X(H₂O)₁₂, less that of (H₂O)₁₂ at a twelfth of the liquid's concentration. One minimum so stands for the liquid's many arrangements. Bound waters may come off as it relaxes, which leaves more than 12 outer ones, and those further ones are subtracted at water's own chemical potential. The solute's conformation isn't searched again among the waters, so it may keep an inner hydrogen bond that they would really open. A free ligand, or an ion with only water's ligands, usually has the mean of two or three independent searches. Any CCSD(T) value with outer waters is ωB97M-V's, plus what CCSD(T) changes in the reaction without them, in which each proton is for this counted as H₃O⁺ less H₂O. There is none if a species has another form among the waters.", "free_energies": "All methods share the terms for nuclear motion: a rigid rotor with B3LYP-D4's unscaled harmonic vibrations, from differences of its forces, with Grimme's free-rotor entropy for modes under about 100 cm⁻¹. Small imaginary wavenumbers, which waters' nearly free turns often give, count as real. The terms include the spin's multiplicity and the symmetry number, which for a complex and its clusters is that of its donors on the nearest ideal polyhedron, halved if it's chiral and its ligand isn't. A linear complex has the whole molecule's, if that is larger. Other forms, conformers and orbital degeneracy aren't counted. Solutes are at 1 mol/L, and water is the pure liquid.", "stand_ins": "So it searched again, with a closed-shell element standing in for the centre, for the outer waters of [TiCl(OH)₃(H₂O)₂], and for the outer waters of [TiCl(OH)₂(H₂O)₃]. DFT relaxed both results with the real element, and the second was taken if it was clearly lower or a new form.", "energies": "Final energies are single points by PySCF, in the def2-TZVPD basis with density fitting, in SMD's continuum of water at 25 °C, with SMD18's radii for Br and I and at least 2 Å for each metal. Elements past Kr have def2's scalar-relativistic core potentials, and there is no other relativity, no spin–orbit coupling and no counterpoise correction. The second continuum is C-PCM, with 1.2 times the van der Waals radii (1.32 Å for H, and at least 2.4 Å for metals) and no surface tensions. The values in a vacuum are on the same structures. There most ions with two or more negative charges don't bind their last electrons, which only the basis holds in. Open shells are unrestricted. Several fillings of the centre's open shell were tried where its levels lie close.", "water": "With outer waters, a water molecule's chemical potential is the step from (H₂O)₁₂ to (H₂O)₁₃, by the means of about 16 searches of each. Without them, it's that of one molecule in the continuum, at 55.34 mol/L.", "electrons": "The electron is at the standard hydrogen electrode, with H₂ gas at 1 bar calculated in the same method.", "properties": "Charges, spins and Wiberg's bond orders are of ωB97M-V's orbitals in SMD, in intrinsic atomic orbitals that are built on the free atoms' Hartree–Fock orbitals. The frontier levels are that calculation's too, where the lowest empty one is often a diffuse state, and the dipole is about the centre of mass.", "tests": "Of 464 species that were searched again with twice the starts, 13 came out over 14 kJ/mol lower with outer waters, which is 2.5 powers of ten in a constant, and 13 as much higher. The largest fall was 25 kJ/mol. Of 925 searches of outer waters on ions that had several, 1 ended over 25 kJ/mol above their middle one, or the lower of two. Such a stray is left out, but wouldn't be noticed in a complex with a ligand, which nearly always has only one. In 189 reactions with no outer waters, ωB97M-V/def2-QZVPPD was 2.9 kJ/mol from the main method on average (4.2% of their free energies' mean size). In 189 reactions with no outer waters, ωB97M-V by Psi4 was 0.9 kJ/mol from the main method on average (1.3% of their free energies' mean size).", "runs": "The runs below include those on rival forms, whose warnings needn't apply to the forms that are used."}, "results": [{"model": "with 12 outer waters", "equation": "[TiCl(OH)₃(H₂O)₂] + H⁺ + e⁻ ⇌ [TiCl(OH)₂(H₂O)₃]", "known_error": "Against 76 potentials that were measured, or follow from measured constants, ωB97M-V's values with 12 outer waters were 0.20 V off on average (34% of their mean size), with a mean error of +0.12. The other methods' average misses were: PBE0-D3(BJ) 0.19, r²SCAN-D4 0.31, CCSD(T) 0.08 (on 12). Between like-charged cases that differ only in the ion or the ligand, the 104 changes were off by 35% of their measured mean size, and 96% of the 83 of 0.2 V or more had the right sign. Within one oxidation state, the 46 changes were off by 14% of their measured mean size, and 100% of the 35 of 0.2 V or more had the right sign. The check of ωB97M-V, whose marks were 0.3 V, 50% and 85%, was passed. For the 4 with this case's charges, the mean error was +0.08. For the 6 with this ligand, the mean error was +0.02, with a standard deviation of 0.19. Too few have this ion to give an error for those.", "scatter": "Independent searches of one solute's outer waters scatter by about 6 kJ/mol, which here is a standard deviation of about 0.08 in the value.", "standard potential against the hydrogen electrode, in V": {"ωB97M-V": 0.09, "PBE0-D3(BJ)": -0.1, "r²SCAN-D4": -0.58}, "agreement": "The 3 methods differ in sign, and span 0.67. They share the structures and the model of the water, whose errors aren't in that spread."}, {"model": "with no outer waters", "equation": "[TiCl(OH)₃(H₂O)₂] + H⁺ + e⁻ ⇌ [TiCl(OH)₂(H₂O)₃]", "known_error": "Against 76 potentials that were measured, or follow from measured constants, ωB97M-V's values with no outer waters were 0.47 V off on average (83% of their mean size), with a mean error of +0.43. The other methods' average misses were: PBE0-D3(BJ) 0.36, r²SCAN-D4 0.27, LC-ωPBE-D3(BJ) 0.44, CCSD(T) 0.29 (on 12). Between like-charged cases that differ only in the ion or the ligand, the 104 changes were off by 29% of their measured mean size, and 99% of the 83 of 0.2 V or more had the right sign. Within one oxidation state, the 46 changes were off by 18% of their measured mean size, and 100% of the 35 of 0.2 V or more had the right sign. The check of ωB97M-V, whose marks were 0.3 V, 50% and 85%, was missed. For the 4 with this case's charges, the mean error was +0.25. For the 6 with this ligand, the mean error was +0.51, with a standard deviation of 0.38. Too few have this ion to give an error for those.", "standard potential against the hydrogen electrode, in V": {"ωB97M-V": -0.1, "PBE0-D3(BJ)": -0.28, "r²SCAN-D4": -0.79, "LC-ωPBE-D3(BJ)": -0.02}, "agreement": "The 4 methods agree in sign, and span 0.77, or 770% of ωB97M-V's value. They share the structures and the model of the water, whose errors aren't in that spread.", "in_another_continuum": {"ωB97M-V in C-PCM": -0.14}}], "change_per_unit_of_pH_V": -0.059, "free_energy's_parts_kJ_per_mol, with H₂ as the reductant": {"ωB97M-V energy in a vacuum": 6.1, "ωB97M-V SMD solvation": -21.8, "B3LYP-D4 nuclear motion, with spin and symmetry": 25.3, "total with no outer waters": 9.6, "ωB97M-V change to the model with outer waters": -18.3, "total with 12 outer waters": -8.7}, "species": [{"species": "[TiCl(OH)₃(H₂O)₂]", "spin": "singlet", "coordination_number": 6, "shape": "distorted octahedral", "opposite_each_other": ["Cl and OH", "H₂O and OH", "H₂O and OH"], "bonds_to_the_centre": [{"donor": "Cl", "B3LYP-D4_lengths_Å": [2.447], "ωB97M-V_bond_orders": [0.56]}, {"donor": "OH", "B3LYP-D4_lengths_Å": [1.827, 1.829, 1.84], "ωB97M-V_bond_orders": [1.01, 1.0, 0.95]}, {"donor": "H₂O", "B3LYP-D4_lengths_Å": [2.251, 2.283], "ωB97M-V_bond_orders": [0.25, 0.23]}], "ωB97M-V_charges_e": {"Ti": 1.41, "Cl": -0.61, "OH, on average": -0.36, "H₂O, on average": 0.14}, "most_positive_proton": {"on": "O", "ωB97M-V_charge_e": 0.433, "B3LYP-D4_bond_length_Å": 0.972}, "ωB97M-V_levels_eV": {"highest filled": -10.244, "lowest empty": 0.368}, "ωB97M-V_dipole_D": 12.75, "ωB97M-V_SMD_solvation_energy_kJ_per_mol": -152.0, "B3LYP-D4_zero_point_energy_kJ_per_mol": 230.9, "symmetry_number": 1, "searched": {"relaxations by the learned potential": 264, "constitutions ranked by DFT": 16, "forms that DFT began to relax": 8}, "other_forms": [{"form": "[TiCl(OH)₃(H₂O)]", "spin": "singlet", "shape": "trigonal bipyramidal", "donors": {"Cl": 1, "OH": 3, "H₂O": 1}, "free_energy_above_it_with_no_outer_waters_kJ_per_mol": {"ωB97M-V": 4.9, "PBE0-D3(BJ)": -0.1, "r²SCAN-D4": 4.9, "LC-ωPBE-D3(BJ)": 0.9}}, {"form": "[TiCl(OH)₃]", "spin": "singlet", "shape": "tetrahedral", "donors": {"Cl": 1, "OH": 3}, "free_energy_above_it_with_no_outer_waters_kJ_per_mol": {"ωB97M-V": 0.6, "PBE0-D3(BJ)": -8.8, "r²SCAN-D4": 2.7, "LC-ωPBE-D3(BJ)": -8.2}}], "B3LYP-D4_harmonic_wavenumbers_cm⁻¹": "91 108 119 125 151 159 172 179 197 203 212 228 242 260 269 280 306 390 457 500 533 545 569 589 666 682 734 1560 1589 3734 3747 3781 3786 3795 3811 3826", "B3LYP-D4_atoms_Å": "Ti 0.000 0.000 0.000; Cl -0.535 1.446 -1.900; O -1.727 -0.489 0.352; O 2.053 0.352 -0.854; O 0.878 -1.308 0.951; O -0.036 -1.558 -1.668; O 0.172 1.406 1.153; H 0.659 -2.234 -1.603; H 0.742 1.361 1.938; H 2.036 0.858 -1.684; H 0.012 -1.212 -2.574; H 1.840 -1.416 1.005; H -2.158 -1.209 -0.137; H 2.585 -0.440 -1.038", "its_clusters_with_outer_waters": [{"hydrogen_bonds_given_to_the_outer_waters": 6, "hydrogen_bonds_taken_from_them": 4, "ωB97M-V_charge_on_them_e": 0.25, "B3LYP-D4_bonds_to_the_centre_Å": {"Cl": [2.626], "OH": [1.792, 1.794, 1.861], "H₂O": [2.138, 2.482]}, "ωB97M-V_chemical_potential_less_that_with_no_outer_waters_kJ_per_mol": 4.2}], "the_first_cluster's_B3LYP-D4_atoms_Å": "Ti 0.000 0.000 0.000; Cl -1.009 2.136 -1.147; O -1.560 -0.865 0.177; O 2.002 1.307 -0.669; O 1.230 -1.352 0.351; O 0.167 -0.573 -2.053; O 0.056 0.912 1.544; H 0.893 -1.150 -2.395; H 0.501 1.716 1.929; H 1.689 2.020 -1.248; H -0.217 -0.079 -2.822; H 2.154 -1.144 0.639; H -1.981 -1.454 -0.524; H 2.636 0.765 -1.207; O 3.580 1.926 1.479; H 3.048 1.824 0.651; H 4.342 2.471 1.232; O 1.357 -3.724 -0.817; H 1.909 -4.316 -0.286; H 1.286 -2.866 -0.303; O 0.294 4.601 0.430; H -0.097 3.874 -0.101; H 0.976 4.985 -0.143; O 2.160 -2.214 -2.895; H 2.126 -2.609 -3.779; H 1.981 -2.940 -2.246; O 3.889 -0.863 0.911; H 4.039 -0.736 -0.051; H 3.902 0.050 1.267; O -1.047 -4.612 -1.782; H -0.170 -4.324 -1.429; H -0.873 -4.889 -2.693; O -0.930 0.867 -4.050; H -0.184 1.135 -4.643; H -1.070 1.604 -3.426; O 3.803 -0.329 -1.845; H 3.318 -1.039 -2.333; H 4.507 -0.021 -2.435; O 1.278 3.090 2.533; H 0.998 3.711 1.820; H 2.186 2.810 2.279; O -2.708 -2.417 -1.628; H -2.120 -3.204 -1.737; H -2.729 -1.976 -2.510; O 1.219 1.436 -5.635; H 1.131 2.205 -6.220; H 1.995 1.634 -5.087; O -2.858 -1.125 -4.081; H -2.172 -0.424 -4.152; H -2.685 -1.722 -4.825"}, {"species": "[TiCl(OH)₂(H₂O)₃]", "spin": "doublet", "spins_tried": ["doublet"], "ωB97M-V_⟨S²⟩": 0.752, "coordination_number": 6, "shape": "octahedral", "opposite_each_other": ["Cl and OH", "H₂O and H₂O", "H₂O and OH"], "bonds_to_the_centre": [{"donor": "Cl", "B3LYP-D4_lengths_Å": [2.532], "ωB97M-V_bond_orders": [0.42]}, {"donor": "OH", "B3LYP-D4_lengths_Å": [1.876, 1.94], "ωB97M-V_bond_orders": [0.88, 0.7]}, {"donor": "H₂O", "B3LYP-D4_lengths_Å": [2.166, 2.17, 2.283], "ωB97M-V_bond_orders": [0.31, 0.3, 0.23]}], "ωB97M-V_charges_e": {"Ti": 1.29, "Cl": -0.71, "H₂O, on average": 0.15, "OH, on average": -0.52}, "ωB97M-V_spin_on_the_centre": 0.98, "most_positive_proton": {"on": "O", "ωB97M-V_charge_e": 0.434, "B3LYP-D4_bond_length_Å": 0.971}, "ωB97M-V_levels_eV": {"highest filled": -7.733, "lowest empty": 0.526}, "ωB97M-V_dipole_D": 10.17, "ωB97M-V_SMD_solvation_energy_kJ_per_mol": -173.8, "B3LYP-D4_zero_point_energy_kJ_per_mol": 259.7, "symmetry_number": 1, "searched": {"relaxations by the learned potential": 132, "constitutions ranked by DFT": 6, "forms that DFT began to relax": 7}, "other_forms": [{"form": "[TiCl(OH)₂(H₂O)₂]", "spin": "doublet", "shape": "trigonal bipyramidal", "donors": {"Cl": 1, "OH": 2, "H₂O": 2}, "free_energy_above_it_with_no_outer_waters_kJ_per_mol": {"ωB97M-V": 0.5, "PBE0-D3(BJ)": -5.3, "r²SCAN-D4": -1.3, "LC-ωPBE-D3(BJ)": -3.7}}], "B3LYP-D4_harmonic_wavenumbers_cm⁻¹": "71 99 108 128 132 144 154 165 171 181 187 206 208 221 236 258 285 301 350 364 394 472 528 545 558 599 607 729 1555 1574 1580 3741 3745 3747 3789 3816 3820 3822 3824", "B3LYP-D4_atoms_Å": "Ti 0.000 0.000 0.000; Cl -0.542 -1.723 1.774; O 1.348 -1.399 -0.958; O 0.797 1.466 -0.989; O -1.009 1.523 1.172; O 1.711 0.304 1.480; O -1.502 -0.467 -1.023; H -0.741 2.447 1.041; H -2.082 -1.198 -0.768; H 1.511 1.259 -1.610; H 1.755 -2.103 -0.428; H 2.581 0.504 1.097; H 2.046 -1.060 -1.542; H -1.101 1.400 2.131; H 1.842 -0.459 2.067", "its_clusters_with_outer_waters": [{"hydrogen_bonds_given_to_the_outer_waters": 8, "hydrogen_bonds_taken_from_them": 6, "ωB97M-V_charge_on_them_e": 0.14, "B3LYP-D4_bonds_to_the_centre_Å": {"Cl": [2.89], "OH": [1.856, 1.977], "H₂O": [2.139, 2.146, 2.21]}, "ωB97M-V_chemical_potential_less_that_with_no_outer_waters_kJ_per_mol": -14.1}], "the_first_cluster's_B3LYP-D4_atoms_Å": "Ti 0.000 0.000 0.000; Cl -0.999 -2.294 1.446; O 1.398 -1.390 -0.998; O 1.001 1.533 -0.746; O -1.165 1.313 1.222; O 1.396 -0.042 1.629; O -1.362 -0.327 -1.218; H -1.109 2.291 1.056; H -1.793 -1.187 -1.394; H 1.785 1.300 -1.272; H 1.729 -2.094 -0.385; H 2.369 -0.005 1.416; H 2.204 -0.924 -1.350; H -1.138 1.196 2.209; H 1.270 -0.489 2.495; O -1.098 0.998 3.909; H -0.479 0.251 4.070; H -0.689 1.764 4.338; O 0.174 -3.046 -2.885; H 0.655 -2.448 -2.268; H 0.704 -3.857 -2.910; O -0.880 3.985 0.757; H -0.844 3.911 -0.227; H 0.063 3.951 1.020; O 0.553 -1.232 3.927; H 0.006 -1.851 3.397; H 1.016 -1.770 4.587; O 1.820 3.101 1.281; H 1.528 2.594 2.055; H 1.565 2.513 0.511; O 3.499 0.121 -1.652; H 4.218 -0.185 -2.224; H 3.850 0.099 -0.725; O -0.567 3.348 -1.914; H -0.017 3.961 -2.423; H 0.064 2.656 -1.562; O 4.193 -2.327 2.311; H 3.411 -2.716 1.856; H 4.916 -2.950 2.146; O 4.533 2.642 1.693; H 3.586 2.886 1.550; H 4.723 2.899 2.608; O 3.986 0.058 0.998; H 4.346 0.886 1.394; H 4.290 -0.724 1.515; O -2.207 -3.074 -1.462; H -1.380 -3.188 -1.986; H -1.903 -3.071 -0.533; O 1.961 -3.259 0.899; H 1.047 -3.130 1.239; H 2.000 -4.185 0.613"}], "run_times": ["a search by a learned potential (OrbMol-v2, with a cheap continuum), with single points by B3LYP-D4 in C-PCM water in PySCF, 2 runs (3 to 17 atoms): 18 to 122 s each on 8 vCPUs (AMD EPYC).", "relaxation of the likeliest forms by B3LYP-D4 in C-PCM water, in PySCF, 3 runs (14 to 15 atoms): 171 to 575 s each on 8 vCPUs (AMD EPYC, Intel Xeon).", "a search by a learned potential (OrbMol-v2, with a cheap continuum), with single points and forces by B3LYP-D4 in C-PCM water in PySCF, 2 runs (15 to 17 atoms): 170 to 181 s each on 8 vCPUs (AMD EPYC, Intel Xeon).", "relaxation of the likeliest forms by B3LYP-D4 in C-PCM water, in PySCF (3 atoms): 17 s on 4 vCPUs (AMD EPYC).", "vibrations by B3LYP-D4 in C-PCM water, in PySCF, 4 runs (2 to 11 atoms): 5 to 223 s each on 4 vCPUs (AMD EPYC).", "def2-TZVPD single points in PySCF, in four functionals in SMD water, and in ωB97M-V also in C-PCM and a vacuum, 12 runs (2 to 15 atoms): 5 to 427 s each on 4 vCPUs (AMD EPYC, Intel Xeon).", "vibrations by B3LYP-D4 in C-PCM water, in PySCF, 3 runs (12 to 15 atoms): 148 to 258 s each on 16 vCPUs (AMD EPYC).", "a search for forms with more bound waters by a learned potential (OrbMol-v2, with a cheap continuum), with single points by B3LYP-D4 in C-PCM water in PySCF (17 atoms): 42 s on 8 vCPUs (Intel Xeon).", "a search of outer waters by a learned potential (OrbMol-v2, with a cheap continuum), 2 runs (50 to 51 atoms): 575 to 865 s each on 32 vCPUs (AMD EPYC, Intel Xeon).", "relaxation with outer waters by B3LYP-D4 in C-PCM water, in PySCF, 4 runs (50 to 51 atoms): 661 to 2,021 s each on 16 vCPUs (AMD EPYC, Intel Xeon).", "a search of outer waters by a learned potential (OrbMol-v2, with a cheap continuum), with a closed-shell stand-in for the centre, 2 runs (50 to 51 atoms): 1,190 to 1,886 s each on 32 vCPUs (AMD EPYC).", "vibrations with outer waters by B3LYP-D4 in C-PCM water, in PySCF, 5 runs (50 to 51 atoms): 1,558 to 1,944 s each on 32 vCPUs (AMD EPYC, Intel Xeon).", "def2-TZVPD single points in PySCF, in three functionals in SMD water, 2 runs (50 to 51 atoms): 1,067 to 1,237 s each on 16 vCPUs (AMD EPYC).", "relaxation by B3LYP-D4 in C-PCM water, in PySCF (2 atoms): 17 s on 4 vCPUs (AMD EPYC)."]}